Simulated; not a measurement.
{"formula": "Na2Nb2(P2O7)3", "space_group": "P6_3/m", "property": "surface energy and band edges", "of": {"face": "(0 0 0 1)", "terminations": ["Na, with Nb at 0.33 Å beneath it as cut", "Nb, with 3 O at 0.48 Å beneath it as cut"]}, "method": {"name": "r²SCAN on a slab", "program": "dft"}, "notes": ["The cut breaks 8.4 Nb–O (1.97 Å) and 4.2 Na–O (2.37 Å) bonds per nm², for the two new faces together.", "The slab's two sides differ, so its energy and stress are their means, and any pair of numbers is in the order of the terminations.", "The slab is bare and stoichiometric. A learned potential (PET-OMat) chose its cut.", "The remaining notes are on the crystal's structure and ground state.", "In a wide-gap oxide of Ti, V, Nb, Ta, Mo or W, the gap in r²SCAN is typically 0 to 15% below the measured edge of absorption, by our tests."], "caution": "Some of these results are doubtful; see the notes after them.", "values": {"mean_surface_energy_J_per_m2": null, "ionisation_energy_eV": null, "electron_affinity_eV": null}, "structure": {"cell": {"a": 9.098, "c": 12.652}, "sites": [["Na", "2a", 0, 0, 0.25], ["Na", "2b", 0, 0, 0], ["Nb", "4f", "1/3", "2/3", 0.0264], ["P", "12i", 0.0223, 0.36, 0.6346], ["O", "6h", 0.4432, 0.3786, 0.25], ["O", "12i", 0.0419, 0.2096, 0.6265], ["O", "12i", 0.1433, 0.5104, 0.5647], ["O", "12i", 0.1612, 0.6771, 0.1134]], "relaxed_in": "r²SCAN", "starting_structure": "a calculated one from the Materials Project", "slab": {"atoms": 124, "thickness_A": 25.3, "surface_cell": {"a": 9.1, "b": 9.1, "gamma": 120.0}}}, "ground_state": {"method": "r²SCAN", "program": "dft", "energy_above_hull_meV_per_atom": 0, "magnetic_order": "none"}, "notes_on_the_results": {"notes": ["As cut, the slab has an electric field inside, from a polar cut or from charge that passes between its sides, and it wasn't relaxed. Another termination of this face needn't have one. Such a field tilts a slab's levels, and makes its energy depend on its thickness. So its figures are unreliable, and none is given as a value."], "on_the_method": {"known_error": "None applies, since it gives no value."}}, "run_times": {"this_property": ["The learned potential PET-OMat, first guess at the structure, which DFT may not use (62 atoms): 17 s on 4 vCPUs (AMD EPYC).", "The learned potential PET-OMat, screening and relaxations of candidate slabs, 6 runs: from 13 s (at most 128 atoms) to 29 min (at most 200 atoms, 6 faces) on 16 vCPUs (AMD EPYC), summing to 65 min.", "r²SCAN single point, 24 runs: from 14 s (62 atoms, 24 k-points) to 17 min (186 atoms, 24 k-points, cell with vacuum) on 16 vCPUs (Intel Xeon), summing to 88 min.", "r²SCAN relaxation in a fixed cell, 6 runs (4 k-points, cell with vacuum): from 2.8 min (124 atoms, 11 steps) to 8.5 min (248 atoms, 10 steps) on 16 vCPUs (Intel Xeon), summing to 35 min.", "r²SCAN single point with band energies, 4 runs: from 19 s (62 atoms, 18 k-points, bands at 1 k-point) to 11 min (310 atoms, 4 k-points, bands at 12 k-points, cell with vacuum) on 16 vCPUs (Intel Xeon), summing to 24 min.", "r²SCAN single point with band energies (62 atoms, 2×2×2 k-mesh, bands at 1 k-point): 35 s on 4 vCPUs (Intel Xeon).", "HSE06 single point (62 atoms, 2×2×2 k-mesh): 31 s on 32 vCPUs (Intel Xeon).", "HSE06 single point, 2 runs (cell with vacuum): 3.6 min (124 atoms, 2 k-points) and 7.2 min (186 atoms, 1 k-point) on 16 vCPUs (Intel Xeon).", "Together these used 60 vCPU-hours.", "These runs were for 7 cuts of its faces together."]}}